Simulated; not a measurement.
{"formula": "Th(AsO4)F", "space_group": "C2/m", "property": "lattice thermal conductivity", "of": {"temperature_K": 600}, "method": {"name": "the phonons' Boltzmann equation with three-phonon, four-phonon and isotope scattering, and wave-like tunnelling between branches, on forces from r²SCAN", "program": "The DFT code, phono3py 4.13 and FourPhonon 1.3, with our own scripts for the force constants", "known_error": "In our tests near 300 K, some in PBEsol, crystals that were too anharmonic for this method or had imaginary modes came out at 0.3 to 4 times the measured value."}, "notes": ["The crystal is taken as perfectly ordered, and any mixing of its elements on one kind of site, as in a solid solution, would usually lower the conductivity, and greatly if their masses differ widely.", "Wavevectors q are in the reciprocal axes of the conventional cell.", "The vibrations are calculated without spin–orbit coupling, which can shift them with such heavy atoms.", "The remaining notes are on the crystal's structure and ground state.", "The gap in r²SCAN is typically 20 to 30% too narrow, by our tests."], "caution": "Some of these results are doubtful; see the notes after them.", "structure": {"cell": {"a": 9.457, "b": 7.284, "c": 6.845, "beta": 106.53}, "sites": [["Th", "4i", 0.2185, 0, 0.1325], ["As", "4i", 0.3495, 0, 0.7198], ["O", "4i", 0.2488, 0, 0.4779], ["O", "4i", 0.47, 0, 0.2523], ["O", "8j", 0.1968, 0.3225, 0.1474], ["F", "4i", 0.0218, 0, 0.8296]], "relaxed_in": "r²SCAN", "starting_structure": "a calculated one from the Alexandria database"}, "values": {"conductivity_W_per_m_K": null}, "ground_state": {"method": "r²SCAN", "program": "dft", "energy_above_hull_meV_per_atom": 0, "magnetic_order": "none"}, "notes_on_the_results": {"notes": ["The conductivity isn't settled, since the calculation gives its phonons a mean width of 11.4% of their frequencies, which is too wide for the method, whose limit is 8%. That width may be the method's error, since the crystal has stiff bonds, with phonons up to 991 cm⁻¹, and where such bonds swing, as in a molecular ion, this method can overstate four-phonon scattering. Without four-phonon scattering, whose calculated rates are unsure once they are so high, the mean width would be 4.3%. The fitted force constants give no imaginary phonon.", "The solution itself came to 1.36 W/(m K), as a mean over directions. That and the figures below may be far off, and count as no values. In our tests, crystals that were too anharmonic mostly came out at 0.4 to 0.9 times their measured conductivities, but CuI at 4 times. The force constants were fitted to the forces in 100 randomly displaced supercells, with Born charges found by perturbation theory with r²SCAN.", "By direction, the solution came to 1.41 W/(m K) along a, 1.24 along b and 1.41 along c, and its principal values are 1.24, 1.37 and 1.49. The lowest lies along b.", "The heat capacity is 2.36 MJ/(m³ K). In displacements as large as classical thermal motion's, the cubic forces are 21% of the harmonic ones. The strongest bonds set that figure, which says little of a loosely held atom. Over all the modes, most of which carry little heat, the phonons' widths are on average 11.4% of their frequencies, and would be 4.3% without four-phonon scattering. Four-phonon collisions make 38% of the scattering of those that carry the heat.", "Half of the heat is carried by phonons below 45 cm⁻¹, and nine tenths below 385, in a spectrum that reaches 991 and whose widest gap runs from 523 to 730. Half is carried by free paths of over 7.6 nm, in modes that hold 0.92% of the heat capacity. Half is carried by phonons that are faster than 2.4 km/s, and half by those that live longer than 2.7 ps. These medians follow whichever modes still carry the heat, so more scattering can raise them.", "By frequency, in steps of 100 cm⁻¹ from zero, the shares of the heat are 75, 11, 1, 3, 3, 0, 0 and 3%, with 4% above 800. By branch, counted from the lowest at each wavevector, the first 6 carry 28, 34, 3, 4, 3 and 3%, and the other 36 together 24%.", "These are the 8 modes with the largest shares of the heat on this mesh of 630 wavevectors, each with its number of equivalent wavevectors, its frequency, speed and lifetime, and their joint share: branch 2 at q = (0, 1/7, 1/9), ×4, 29 cm⁻¹, 3.9 km/s, 13 ps, 3.9%; branch 2 at q = (1/5, 0, 0), ×2, 18 cm⁻¹, 2.4 km/s, 37 ps, 2.7%; branch 2 at q = (0, 0, 1/9), ×2, 14 cm⁻¹, 2.5 km/s, 41 ps, 2.4%; branch 2 at q = (1/5, 1/7, 0), ×4, 35 cm⁻¹, 3.5 km/s, 9.5 ps, 2.3%; branch 2 at q = (1/5, 1/7, −1/9), ×4, 32 cm⁻¹, 3.1 km/s, 9.7 ps, 1.8%; branch 2 at q = (0, 1/7, 0), ×2, 13 cm⁻¹, 2.0 km/s, 36 ps, 1.7%; branch 1 at q = (0, 1/7, 1/9), ×4, 18 cm⁻¹, 2.3 km/s, 17 ps, 1.7%; branch 2 at q = (1/5, 0, −1/9), ×2, 23 cm⁻¹, 2.9 km/s, 17 ps, 1.7%. The modes nearest Γ also stand for the longer waves that the mesh misses, so their shares, and those of the lowest frequencies, depend on the mesh. The four-phonon rates are sampled at random, so the lifetime and share of a mode that is scattered mostly that way can be far off.", "It would be 84% higher without four-phonon scattering, the same with one isotope of each element, and the same by relaxation times, which treat every collision as resisting the flow. The rise without four-phonon scattering is more than those collisions' share suggests, partly since it rests on modes with little other scattering, which are sampled coarsely. Tunnelling between modes gives 31% of it, or 0.43 W/(m K), which is left out of the shares of the heat above. Our own correction for the longest sound waves, which phono3py's mesh samples poorly, gives 7% of the conductivity. In grains of 100 nm, whose walls scatter every phonon, it is 1.22 W/(m K), or 90% as much. That includes 0.43 W/(m K) of tunnelling, which was calculated again with the walls' scattering added to the modes' widths. Of the heat in those grains, tunnelling aside, half is carried below 50 cm⁻¹ and nine tenths below 453, and the lowest three branches carry 60%. With tunnelling, the conductivity within such a grain is 1.26 W/(m K) along a, 1.13 along b and 1.26 along c. Tunnelling isn't calculated again for the mean values without four-phonon scattering and with one isotope of each element, but is held at 0.43 W/(m K).", "By the fitted force constants, the lowest optical mode at Γ is 62 cm⁻¹, moving the atoms mostly along b, with 90% of its kinetic energy on F and 10% on O; and the lowest mode of the waves that double the cell, at q = (0, 0, 1/2), is 29 cm⁻¹, moving the atoms mostly along b, with 59% of its kinetic energy on Th, 20% on As and 18% on O. Under 40 cm⁻¹ the fit can be off by tens of cm⁻¹, and can hide a weak instability. A mode can be low because its atoms are heavy, so these shares needn't show which atom is held most loosely.", "At 600 K its phonons are strongly damped. Heat then also shifts their frequencies, which is left out, and can change the value by a third or more. The widths and the four-phonon share may be too high, and the conductivity too low, since the crystal has stiff bonds, with phonons up to 991 cm⁻¹, and where such bonds swing, as in a molecular ion, this method can overstate four-phonon scattering.", "A separate calculation of its harmonic spectrum, by frozen waves, found no imaginary mode at its own wavevectors."]}, "run_times": {"this_property": ["Drawing of randomly displaced supercells: 2 s on 4 vCPUs (AMD EPYC).", "r²SCAN single point, 56 runs: from 6 s (42 atoms, 12 k-points) to 33 s (70 atoms, 9 k-points) on 16 vCPUs, summing to 12 min.", "r²SCAN single point, 48 runs: from 19 s (42 atoms, 4 k-points) to 61 s (56 atoms, 4 k-points) on 4 vCPUs (Intel Xeon), summing to 33 min.", "r²SCAN DFPT permittivity and Born charges with their ground state (14 atoms, 48 k-points, further k-points of its own for the field's response): 17 s on 16 vCPUs (Intel Xeon).", "phono3py and FourPhonon, phonon Boltzmann transport with three-phonon scattering and randomly sampled four-phonon processes, after a fit of force constants to given forces (14 atoms, 630 three-phonon q-points): 5.1 min on 16 vCPUs (Intel Xeon).", "Together these used 6.9 vCPU-hours."]}}